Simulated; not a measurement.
{"formula": "Fe2CrSe4", "space_group": "P-1", "property": "band gap and magnetic moments under pressure", "method": {"name": "r²SCAN, from cells of slightly less and more volume with the shape and atoms relaxed, at 0 K", "program": "dft", "known_error": "In our tests of r²SCAN on nine mostly stiff crystals without moments, the gap's dE/d ln V was on average 1.0 eV from the measured one and its dE/dP 7 meV per GPa, though a soft crystal's error per GPa can be many times that, and those tests say nothing of a magnet's slopes."}, "notes": ["The remaining notes are on the crystal's structure and ground state.", "r²SCAN's large moments can open a gap in a chalcogenide or pnictide of Fe, Co or Ni that is really a metal, as FeSe is, though a real gap may also be over twice as wide.", "r²SCAN can choose the wrong magnetic order, or give one to a crystal that really has none."], "caution": "Some of these results are doubtful; see the notes after them.", "structure": {"cell": {"a": 3.724, "b": 6.323, "c": 6.627, "alpha": 65.07, "beta": 77.1, "gamma": 86.34}, "sites": [["Fe", "2i", 0.3548, 0.3287, 0.4554], ["Cr", "1a", 0, 0, 0], ["Se", "2i", 0.0893, 0.4414, 0.7766], ["Se", "2i", 0.396, 0.0356, 0.2576]], "relaxed_in": "r²SCAN", "starting_structure": "a calculated one from the Alexandria database"}, "values": {"gap_slope_with_pressure_meV_per_GPa": -3.2, "gap_slope_with_log_volume_eV": 0.16, "least_direct_gap_slope_with_log_volume_eV": 0.16, "log_moment_slope_with_log_volume": 0.34, "hydrostatic_bulk_modulus_GPa": 51.0}, "ground_state": {"method": "r²SCAN", "program": "dft", "energy_above_hull_meV_per_atom": 90, "band_gap_eV": 0.06, "magnetic_order": "antiferromagnetic"}, "notes_on_the_results": {"notes": ["With 1% less and more volume (steps of 0.01 in ln V), and the shape and atoms relaxed, in the same magnetic order, the pressure changes by +0.51 and −0.51 GPa, which is a bulk modulus of 51.0 GPa. Each 1% of volume changes a by 0.49%, b by 0.22% and c by 0.20%, and the angles too.", "The r²SCAN gap changes by −1 meV when squeezed and by +2 meV when stretched, so dE/d ln V is 0.16 eV and dE/dP is −3.2 meV per GPa.", "The gap stays direct, so the least direct gap has nearly the same slope.", "The integral of the spin density's size, which is 1.56 μB per atom, changes by −0.34% when squeezed and by +0.34% when stretched, so d ln m/d ln V is 0.34.", "A slope of under 1 eV in the volume is within the method's error, so even its sign is unsure.", "The remaining notes are on the crystal's structure and ground state.", "The crystal's relaxation began in space group C2/m with 7 atoms in the primitive cell, and didn't keep that symmetry.", "Another structure of this formula, one from the Materials Project in space group Cm, lies 19 meV per atom below the crystal."]}, "run_times": {"this_property": ["r²SCAN relaxation in a fixed cell, 11 runs (14 atoms, 150 k-points, spin-polarised): from 14 s (1 step) to 96 s (5 steps) on 16 vCPUs, summing to 8.0 min.", "r²SCAN single point with band energies, 2 runs (14 atoms, 150 k-points, bands at 259 k-points, spin-polarised): 26 to 72 s each on 16 vCPUs.", "Together these used 2.6 vCPU-hours."]}}